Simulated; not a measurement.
{"formula": "CsGeVF6", "space_group": "P1", "property": "electric field gradients and quadrupole couplings", "method": {"name": "r²SCAN+U (U = 1 eV on V)", "program": "dft", "known_error": "In our tests on 74 crystals, none a known magnet or with a U, 83 quadrupole couplings lay typically 10% from the measured ones, but small ones can be far off, and in four salts with nearly degenerate d orbitals Fe's Mössbauer splittings were mostly 1.6 to 3 times too large."}, "notes": ["The gradients are for atoms at rest. Vzz is the tensor's principal value of largest size. A coupling is the size of eQVzz/h, for the isotope's tabulated quadrupole moment Q (Stone, IAEA, INDC(NDS)-0833, 2021). A site's number counts its element's sites in the structure's order.", "The gradients are those of the magnetic state, whose order, uneven filling of the orbitals or slight distortion can give a site a gradient or an asymmetry that the structure's symmetry forbids. Where it makes a site's atoms differ, the largest is given. An NQR line leaves out the hyperfine field of that order, which would split it.", "The remaining notes are on the crystal's structure and ground state.", "In our tests on five chlorides and bromides, the gap in r²SCAN with a U was up to 1.5 eV too narrow. We have tested no fluoride, whose gap may be several eV too narrow.", "r²SCAN+U can choose the wrong magnetic order, or give one to a crystal that really has none."], "caution": "Some of these results are doubtful; see the notes after them.", "structure": {"cell": {"a": 5.711, "b": 5.831, "c": 5.658, "alpha": 88.91, "beta": 89.66, "gamma": 63.67}, "sites": [["Cs", "1a", 0, 0, 0], ["Ge", "1a", 0.3347, 0.3593, 0.4641], ["V", "1a", 0.6655, 0.6329, 0.4296], ["F", "1a", 0.022, 0.5284, 0.2721], ["F", "1a", 0.3152, 0.6854, 0.5692], ["F", "1a", 0.5182, 0.9203, 0.2261], ["F", "1a", 0.5023, 0.4469, 0.2078], ["F", "1a", 0.7703, 0.7648, 0.6725], ["F", "1a", 0.8011, 0.2961, 0.5559]], "relaxed_in": "r²SCAN+U (U = 1 eV on V)", "starting_structure": "a calculated one from the Alexandria database"}, "values": {"sites": {"Cs": {"Vzz_1e21_V_per_m2": -4.48, "asymmetry": 0.32, "isotope": "133Cs", "quadrupole_coupling_size_MHz": 0.372, "highest_NQR_line_MHz": 0.079}, "Ge": {"Vzz_1e21_V_per_m2": -16.3, "asymmetry": 0.21, "isotope": "73Ge", "quadrupole_coupling_size_MHz": 77.0, "highest_NQR_line_MHz": 12.8}, "V": {"Vzz_1e21_V_per_m2": 6.56, "asymmetry": 0.77, "Vzz_axis": "towards a neighbouring F", "isotope": "51V", "quadrupole_coupling_size_MHz": 8.25, "highest_NQR_line_MHz": 1.65}, "F1": {"Vzz_1e21_V_per_m2": 8.66, "asymmetry": 0.53}, "F2": {"Vzz_1e21_V_per_m2": -7.36, "asymmetry": 0.92}, "F3": {"Vzz_1e21_V_per_m2": 5.65, "asymmetry": 0.87}, "F4": {"Vzz_1e21_V_per_m2": 8.89, "asymmetry": 0.78}, "F5": {"Vzz_1e21_V_per_m2": 6.48, "asymmetry": 0.88}, "F6": {"Vzz_1e21_V_per_m2": 5.01, "asymmetry": 0.41}}}, "ground_state": {"method": "r²SCAN+U", "program": "dft", "energy_above_hull_meV_per_atom": 103, "magnetic_order": "ferromagnetic", "kind_of_order_is_decided_in_this_method": false}, "notes_on_the_results": {"notes": ["By Löwdin's projections, V's d orbitals hold 3.13 electrons, and dxy + dx²−y² − (dxz + dyz)/2 − dz² is +0.34, with z along the axis of Vzz. These counts move charge from anions to cations, so they compare only between sites with like neighbours, and to about 0.03 electron. A positive imbalance makes Vzz more positive, but uneven p orbitals, which aren't counted, often outweigh it.", "Where the asymmetry is near 1, Vzz's sign and axis say little.", "The remaining notes are on the crystal's structure and ground state.", "The crystal's relaxation moved far from the starting structure.", "The magnetic order is undecided, since the lowest states are too close to rank with confidence.", "The electrons with a U may settle in several states, and this is the lowest that a search found in this cell."]}, "run_times": {"this_property": ["r²SCAN+U single point with electric field gradients (9 atoms, 240 k-points, spin-polarised): 37 s on 16 vCPUs (Intel Xeon).", "r²SCAN+U single point (9 atoms, 240 k-points, spin-polarised): 67 s on 16 vCPUs (Intel Xeon).", "Together these used 28 vCPU-minutes."]}}